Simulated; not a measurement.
{"formula": "Ti4VBi2", "space_group": "I4/mcm", "property": "plasma frequency and Fermi velocity", "method": {"name": "r²SCAN", "program": "The DFT code and BoltzTraP2 26.3.1", "known_error": "In our tests on 28 metals, its plasma frequencies missed the measured ones by 13% in the median and were mostly too high, most of all in the magnets Fe and FeSn, at 1.7 and 2.6 times the measured."}, "notes": ["BoltzTraP2 interpolated the bands from 110 irreducible k-points. The sums over the Fermi surface are at 300 K, without spin–orbit coupling. The plasma frequency is Drude's, unscreened. All electrons are taken to have one mean free path λ, which isn't calculated. Correlations that make electrons heavier are left out."], "values": {"plasma_frequency_eV": 2.06, "rms_fermi_velocity_1e5_m_per_s": 1.98, "resistivity_times_mean_free_path_1e-16_ohm_m2": 28.3, "lowest_plasma_frequency_eV": 1.62, "highest_plasma_frequency_eV": 2.74, "resistivity_times_mean_free_path_along_best_axis_1e-16_ohm_m2": 14.2, "resistivity_times_mean_free_path_along_worst_axis_1e-16_ohm_m2": 56.6}, "structure": {"cell": {"a": 10.557, "c": 5.152}, "sites": [["Ti", "16k", 0.0801, 0.195, 0], ["V", "4a", 0, 0, 0.25], ["Bi", "8h", 0.1416, 0.6416, 0]], "relaxed_in": "r²SCAN", "starting_structure": "a calculated one, made by putting other elements into a structure from the Materials Project or the Crystallography Open Database and relaxing it with the learned potential PET-OMat"}, "ground_state": {"method": "r²SCAN", "program": "dft", "energy_above_hull_meV_per_atom": 0, "magnetic_order": "none"}, "notes_on_the_results": {"notes": ["The plasma frequency is 1.62 eV in the ab plane and 2.74 along c, with a root mean square of 2.06. On their own k-mesh, these sums have 0.84 states per eV and atom at the Fermi level.", "The resistivity times λ is 56.6 × 10⁻¹⁶ Ω m² in the ab plane and 14.2 along c, with a harmonic mean of 28.3."]}, "run_times": {"this_property": ["r²SCAN single point with band energies, 3 runs (14 atoms, 160 k-points): from 10 s (bands at 42 k-points) to 30 s (bands at 320 k-points) on 16 vCPUs (AMD EPYC), summing to 53 s.", "BoltzTraP2, band interpolation and Boltzmann transport, 2 runs (14 atoms, 10 bands): 3 s (42 irreducible k-points) and 3 s (110 irreducible k-points) on 4 vCPUs (AMD EPYC).", "Together these used 15 vCPU-minutes."]}}